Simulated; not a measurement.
{"property": "XPS core-level shifts at a defect", "host": "diamond", "formula": "C", "space_group": "Fd-3m", "defect": "N on a site of C next to Sn on a site of C", "symbol": "N_C–Sn_C(+1)", "charge": 1, "series": ["Core-level shifts of Sn in diamond", "Core-level shifts of N in diamond", "Core-level shifts of the host's atoms around a guest on a site of C next to Sn on a site of C in diamond"], "method": "Every value is calculated by DFT, and not measured, in the plane-wave PAW program VASP 6.6.1. The cell has 216 sites, on a lattice from r²SCAN in our DFT code, with one mean-value k-point, a cutoff of 410 eV and the PAW files C, N and Sn_d. The start is the lowest state of this charge in an earlier search of many sites, shapes and spins, in r²SCAN and HSE06. Its relaxation is in the meta-GGA r²SCAN, as a closed shell. That state's bonds, charges and core levels are used to choose at most three atoms, within 5.5 Å of the defect. On that structure, r²SCAN, the screened hybrid HSE06 and the GGA PBEsol give each one's binding energy as the difference of two total energies (ΔSCF), without and with a whole core hole. Its electron leaves the cell, the valence electrons relax, and the atoms and the other core electrons are held. The hole has no spin, and there is no spin–orbit coupling. Such an energy holds a constant of the PAW file, so only its shift is given, from a reference in the same supercell. Our own code aligns each cell with the perfect one by its far atoms' core levels, and takes out the potential of a charged defect's images, as Kumagai and Oba's point charges (Phys. Rev. B 89, 195205) in the crystal's calculated static permittivity. The warm-ups start from neutral atoms' density, which in a charged cell draws a harmless warning from VASP's mixer (BRMIX).", "definitions": "A positive shift is to a higher binding energy. It's that between two peaks of one sample, with one Fermi level, in the limit of few defects. A defect that moves the Fermi level also moves all the peaks together, which isn't counted. A charged defect's own potential is counted, with no screening by free carriers or by a nearby defect of the other sign. The initial-state part is from the Kohn–Sham core level in the ground state, and the screening part is the rest, which is negative where the electrons screen the hole better than at the reference. The final state is the one that an SCF with a closed shell reached, and there are no satellites, widths or intensities. Few atoms lie beside a dilute defect, so a shift doesn't show that its peak could be seen. A small v is a vacancy.", "lab_check": "This method missed its lab check, whose mark was a mean miss of 25%. On 36 shifts of a host's atom with one or two known bonds changed, r²SCAN's mean miss was 0.63 eV, or 56% of the measured shifts' mean size (59% in HSE06 and 52% in PBEsol). Of the 34 that were measured at 0.3 eV or more, it gave 33 the right sign and 1 almost no shift, but it gave the smaller shift of Si–H in silicon the wrong sign. All are lines of O, C, Si, Ge or As, so no metal's line was checked, and none was measured at a lone defect in a bulk crystal. They are of the same bond at a surface, at an interface or in a film, where its strain, screening and charge differ. Our shift was too large in 13 of the 14 where our defect was charged (mostly O–H), and too small in 15 of the 22 where it was neutral. On 6 shifts between two forms of a guest, mostly in heavily doped or implanted samples, r²SCAN's mean miss was 2.55 eV (89%), with every sign right. Most of that miss is from two shifts in SiO₂ between forms of opposite charge, which it made about 2.5 times too large.", "known_error": "In our tests in r²SCAN, a cell about twice as large moved 35 shifts at 16 charged defects by a mean 0.02 eV (1.5% of their mean size) and at most 0.08, and 12 shifts at 6 neutral ones by a mean 0.04 eV (6%) and at most 0.15, at a deep defect in silicon. A cutoff of 600 eV with harder PAW files for the light elements moved 20 shifts by a mean 0.01 eV (0.7%). Like atoms' core levels in the perfect cells differ by up to 0.04 eV, and mostly by under 0.01, so a shift of under 0.1 eV means little. Searching 61 defects again, with three times the random moves, found a lower state at 7 of their 183 stable charges (4%).", "notes": ["With one k-point, atoms that should be alike beside a deep defect in silicon can differ in their places and shifts, and the most shifted of them is the one given. This host has shown the same error."], "lines": [{"line": "Sn 3d", "atom": "Sn1", "which": "the defect's own Sn", "neighbours_in_r²SCAN": "6 C at 1.87 to 2.57 Å and 1 N at 1.91 Å", "against": "the line of Sn_C(0) in the same crystal", "shift_eV": {"r²SCAN": 1.59, "HSE06": 1.64, "PBEsol": 1.57}, "agreement_between_methods": "The three methods agree on the sign. They span 0.07 eV, or 4% of their mean size.", "parts_in_r²SCAN_eV": {"initial_state": 1.48, "screening": 0.11}, "alignment_and_images_included_in_r²SCAN_eV": 0.63, "reference_sites_in_r²SCAN": [{"neighbours": "4 C at 1.88 Å"}]}, {"line": "N 1s", "atom": "N2", "which": "the defect's own N", "neighbours_in_r²SCAN": "3 C at 1.51 Å and 1 Sn at 1.91 Å", "against": "the line of N_C(+1) in the same crystal", "shift_eV": {"r²SCAN": -1.37, "HSE06": -1.42, "PBEsol": -1.34}, "agreement_between_methods": "The three methods agree on the sign. They span 0.08 eV, or 6% of their mean size.", "parts_in_r²SCAN_eV": {"initial_state": -1.6, "screening": 0.23}, "alignment_and_images_included_in_r²SCAN_eV": 0.19, "reference_sites_in_r²SCAN": [{"neighbours": "4 C at 1.56 Å"}]}, {"line": "C 1s", "atom": "C5", "which": "the C whose bonds the defect changes most, or one of several such, which is on or near a site of its own, 1.5 Å from the nearest part of the defect", "neighbours_in_r²SCAN": "1 N at 1.51 Å and 3 C at 1.51 to 1.57 Å", "against": "the line of C in the perfect crystal", "shift_eV": {"r²SCAN": 2.23, "HSE06": 2.3, "PBEsol": 2.19}, "agreement_between_methods": "The three methods agree on the sign. They span 0.11 eV, or 5% of their mean size.", "parts_in_r²SCAN_eV": {"initial_state": 2.28, "screening": -0.05}, "alignment_and_images_included_in_r²SCAN_eV": 0.82, "reference_sites_in_r²SCAN": [{"neighbours": "4 C at 1.54 Å"}]}], "structure_in_r²SCAN": {"shape": "One Sn lies on a 4-fold site of C, with 6 C at 1.87 to 2.57 Å and 1 N at 1.91 Å. One N lies 0.34 Å from a 4-fold site of C, with 3 C at 1.51 Å and 1 Sn at 1.91 Å. Those two atoms are 1.91 Å apart.", "largest_force_eV_per_Å": 0.03, "triplet_above_the_closed_shell_at_this_structure_and_k_point_eV": 4.38, "nearest_and_most_shifted_atoms": {"columns": "atom, x, y and z (Å from the defect's middle), and initial-state shift (eV; C 1s, N 1s and Sn 3d) from its own site in the perfect crystal, or for one of the defect's own atoms from its reference", "rows": ["Sn1 0.551 -0.551 0.550 +1.48", "N2 -0.551 0.551 -0.550 -1.60", "C3 -1.309 1.309 0.513 +2.28", "C4 0.513 1.309 -1.308 +2.28", "C5 -1.309 -0.513 -1.308 +2.28", "C6 -0.567 -1.613 1.614 -0.42", "C7 1.613 0.567 1.614 -0.42", "C8 1.615 -1.614 -0.567 -0.40", "C9 -2.178 2.178 -0.361 +0.83", "C10 -0.362 2.178 -2.178 +0.83", "C11 -2.178 0.362 -2.178 +0.83", "C12 -0.348 2.152 1.422 +1.13", "C13 -2.152 0.348 1.422 +1.13", "C14 1.422 2.152 -0.348 +1.13", "C15 -2.152 -1.422 -0.348 +1.13", "C16 1.422 0.348 -2.152 +1.13", "C17 -0.348 -1.422 -2.152 +1.13"]}, "references": {"N_C(+1)": "One N lies on a 4-fold site of C, with 4 C at 1.56 Å.", "Sn_C(0)": "One Sn lies on a 4-fold site of C, with 4 C at 1.88 Å."}, "primitive_cell_Å": ["0.0000 1.7799 -1.7799", "-1.7799 -1.7799 0.0000", "0.0000 1.7799 1.7799"], "supercell_matrix": [[-3, 0, 3], [-3, 0, -3], [-3, -6, -3]], "nearest_image_Å": 10.7}, "run_times": ["r²SCAN relaxation in VASP, with core levels and a triplet's single point, 3 runs (216 atoms): 276 to 411 s each on 16 vCPUs (AMD EPYC, Intel Xeon).", "r²SCAN relaxation of the perfect cell in VASP, with core levels and Bader charges (216 atoms): 156 s on 16 vCPUs (AMD EPYC).", "r²SCAN single point in VASP, and its Bader charges in critic2 (216 atoms): 141 s on 16 vCPUs (AMD EPYC).", "r²SCAN single points without a core hole and with each, in VASP, from a semilocal warm-up, 4 runs (216 atoms): 201 to 393 s each on 16 vCPUs (AMD EPYC).", "HSE06 single point without a core hole, in VASP, from a semilocal warm-up, 4 runs (216 atoms): 385 to 513 s each on 16 vCPUs (AMD EPYC).", "HSE06 single point with a core hole, in VASP, from a semilocal warm-up, 6 runs (216 atoms): 231 to 964 s each on 16 vCPUs (AMD EPYC, Intel Xeon).", "PBEsol single points without a core hole and with each, in VASP, from a semilocal warm-up, 4 runs (216 atoms): 156 to 311 s each on 16 vCPUs (AMD EPYC, Intel Xeon).", "PBEsol single point without a core hole, in VASP, from a semilocal warm-up (216 atoms): 80 s on 16 vCPUs (AMD EPYC)."]}